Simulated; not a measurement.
{"formula": "ScNi4Cu", "space_group": "F-43m", "property": "magnetic ground state among collinear orders", "method": {"name": "r²SCAN", "program": "dft", "known_error": "On metals of V to Ni other than oxides and halides in our tests, it told rightly whether a magnet has a net moment or is an antiferromagnet in 82 of 96, made strong magnets' net moments 14% too large on average, and gave moments to 13 of 22 that have no magnetic order. Its competing phases and elements may have used any of our builds. Put on one zero, their energies agreed within 0.13 meV per atom in nine of ten, but about one magnetic run in fifty ended in another state."}, "notes": ["The moments are spins alone, and a site's is that within a sphere whose radius is about 0.4 of its atom's shortest bond.", "Moments that are too large can reverse the polarisation's sign, as they do in iron.", "In our tests r²SCAN made most magnetic metals' net moments too large, a few by over half. A weak moment can be several times too large, and even a large one may not be real."], "caution": "Some of these results are doubtful; see the notes after them.", "values": {"magnetic_order": "ferromagnetic", "kind_of_order_is_decided_in_this_method": false, "net_moment_μB_per_formula_unit": 0.89, "magnetisation_T": 0.14, "site_moments_μB": {"Sc": -0.05, "Ni": 0.26}, "spin_polarisation_at_fermi_level_percent": -36, "list_of_orders": [{"order": "no moments", "energy_meV_per_magnetic_atom": -0.8}, {"order": "parallel spins", "energy_meV_per_magnetic_atom": 0}]}, "structure": {"cell": {"a": 6.652}, "sites": [["Sc", "4a", 0, 0, 0], ["Ni", "16e", 0.6243, 0.6243, 0.6243], ["Cu", "4c", 0.25, 0.25, 0.25]], "relaxed_in": "r²SCAN", "starting_structure": "a calculated one from the Open Quantum Materials Database"}, "ground_state": {"method": "r²SCAN", "program": "dft", "energy_above_hull_meV_per_atom": 0}, "notes_on_the_results": {"notes": ["By their coarse meshes of k-points, the list's energies can be several meV off.", "The polarisation is averaged over about 0.1 eV, and is negative since it favours the minority spin.", "The magnetic order is undecided, since the lowest states are too close to rank with confidence. One of them has no moments, and the values are for another. DFT often gives a metal weak moments that the real one lacks, so this one's may not be real.", "This is the lowest state found from eight collinear starts. The list's distances and energies, per Ni, are from rougher runs with fewer k-points, on the structure relaxed from parallel spins. With the full k-points, and relaxed only where that promised a gain, the best other state lies 1.5 meV per Ni higher."]}}